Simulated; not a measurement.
{"material": "amorphous Ge₄₂Sb₂₁Te₃₇", "family": "selector and phase-change alloys", "design": {"base": "Ge", "second": "Te", "second_percent": 37, "third": "Sb", "third_percent": 21, "fourth": null, "fourth_percent": 0}, "nominal_atomic_percent": {"Ge": 42.0, "Sb": 21.0, "Te": 37.0}, "method": "One cell of this glass, which learned potentials quenched from the melt and DFT then relaxed. One cell's values scatter about the glass's. The melts were cooled under a load, which was chosen to bring six trial glasses near their measured densities. So fast a quench leaves more disorder than a real glass has, and the composition may really crystallise or unmix. The cells were relaxed in r²SCAN+rVV10 at one k-point, without spin, first by VASP and then more tightly by our DFT code, which moved this cell's atoms by up to 0.52 Å. The density, the neighbours, the spectrum and HSE06's levels are our DFT code's, of the cells as it left them. The moduli, the formation energy and any dielectric constant are VASP's, of the cells as VASP had left them. A cell counts as relaxed if no force is over 0.15 eV/Å. A learned potential proposes how the ions follow a strain or a field, and directions in which it slides are pinned. That can leave one cell's modulus a fifth too high. The moduli are Voigt's averages, an upper bound. Neighbours are counted within 0.4 Å of the sum of their covalent radii but not across four-membered rings, and their means are over the atoms. The mean bond length averages each kind of bond's median. The formation energy is from the elements' crystals and molecules, whose runs had their own cutoff and k-meshes, with no correction. The electrons' responses are plain r²SCAN's. The spectrum is our DFT code's, of independent electrons on a 2×2×2 mesh, with the empty bands raised by HSE06's shift. Tauc's line is fitted where α is 100,000 to 400,000 per cm. The index is at 1550 nm, from that spectrum alone. The index leaves out the defects' absorption, below the Tauc gap or under 0.25 eV in r²SCAN. A nearly gapless cell's index can be a fifth from the others'. In plain r²SCAN this cell's gap is 0.31 eV at Γ, but 0.04 eV on the spectrum's mesh, so a gap at Γ overstates its band gap.", "check_against_measurements": {"summary": "Against measurements on chalcogenide films and glasses, this method's mean error, and its root-mean-square error in a change, were: density 3% low and 4% (32 cases, and 1 with no value); Young's modulus 14% low and 20% (32 cases); index 7% high and 11% (18 cases); dielectric constant κ 4% high and 24% (8 cases, and 2 with no value); Tauc gap 22% low and 29% (27 cases). Over amorphous materials of all sorts, they were 1% high and 2% for 50 bond lengths, and 1% high and 13% for 53 coordination numbers. Between like materials the Tauc gap did no better than predicting no change. There were too few cases to judge dielectric constant κ. No formation energy or thermal conductivity was compared. The check didn't have our DFT code's relaxation, spectra and levels, so the errors with those are untested.", "properties": {"density": {"bar": "met", "least_change_taken_as_resolved": "10%"}, "Young's modulus": {"bar": "missed, with an error in a change of 20%, against a bar of 13% and 44% for predicting no change", "least_change_taken_as_resolved": "22%"}, "refractive index": {"bar": "missed, with an error in a change of 11%, against a bar of 3.5% and 22% for predicting no change", "least_change_taken_as_resolved": "13%"}, "mean bond length": {"bar": "missed, with an error in a change of 2.7% among films, against a bar of 2% and 22% for predicting no change", "least_change_taken_as_resolved": "4%"}, "mean coordination number": {"bar": "missed, with an error in a change of 13% (15% among films), against a bar of 10% and 69% for predicting no change", "least_change_taken_as_resolved": "17%"}}, "failed": {"Tauc gap, between like materials": "an error in a change of 29%, against a bar of 9% and 24% for predicting no change"}}, "atoms_in_the_cell": {"Ge": 41, "Sb": 20, "Te": 36}, "density_g_per_cm3": 5.803, "youngs_modulus_gpa": null, "mean_coordination": 3.216, "mean_bond_length_angstrom": 2.701, "formation_energy_ev_per_atom": 0.088, "refractive_index": 5.232, "bulk_modulus_gpa": null, "shear_modulus_gpa": null, "hse06_gap_between_levels_at_gamma_ev": 0.447, "failures": ["It gave no response to a field. As VASP had left it, its gap in r²SCAN is under 0.25 eV, which is too narrow for a finite field."], "structure_from_the_learned_potential": {"cubic_cell_side_angstrom": 14.174, "positions_angstrom": {"Ge": [[7.457, 3.191, 2.255], [13.899, 13.753, 13.824], [9.002, 7.968, 2.985], [12.699, 8.521, 4.922], [10.091, 10.223, 10.673], [9.017, 6.88, 5.248], [8.62, 10.743, 6.122], [8.392, 11.9, 2.275], [2.308, 8.619, 11.066], [6.979, 7.273, 6.682], [3.447, 6.167, 4.877], [11.01, 11.865, 12.349], [2.555, 1.108, 11.66], [5.101, 6.278, 1.227], [9.819, 3.915, 2.666], [7.955, 2.826, 6.148], [0.632, 4.186, 3.565], [2.361, 7.533, 13.361], [4.905, 8.06, 5.575], [3.602, 6.97, 9.654], [10.308, 12.557, 0.573], [4.456, 11.831, 3.433], [3.859, 8.74, 7.755], [12.326, 9.632, 0.081], [5.342, 8.754, 1.395], [2.867, 0.526, 5.975], [4.389, 2.724, 10.874], [7.901, 9.997, 3.887], [8.956, 1.978, 8.308], [11.939, 4.673, 5.81], [11.967, 10.73, 9.021], [0.066, 10.727, 5.386], [5.533, 11.773, 13.196], [3.823, 3.898, 5.775], [8.507, 7.786, 11.898], [9.505, 4.472, 5.09], [8.449, 0.648, 11.996], [5.491, 9.614, 3.703], [5.846, 3.575, 7.21], [4.414, 10.117, 11.446], [14.02, 5.164, 7.272]], "Sb": [[7.778, 2.855, 10.597], [12.536, 1.687, 12.75], [6.903, 1.307, 4.108], [1.582, 10.19, 7.593], [11.558, 1.891, 2.508], [1.998, 11.998, 2.405], [11.682, 13.865, 6.81], [10.476, 6.082, 1.208], [9.279, 13.503, 8.368], [11.32, 11.011, 6.412], [14.078, 9.033, 9.654], [10.312, 4.145, 11.118], [6.322, 5.672, 8.785], [1.736, 12.974, 8.262], [5.274, 4.758, 13.106], [13.186, 13.137, 9.19], [12.756, 5.328, 13.598], [7.891, 9.274, 8.229], [2.364, 4.423, 10.144], [7.526, 13.125, 6.11]], "Te": [[14.114, 7.597, 0.541], [5.411, 7.642, 11.585], [2.732, 6.167, 2.351], [13.709, 11.546, 12.356], [11.364, 8.212, 12.055], [13.9, 3.295, 1.131], [5.126, 1.439, 8.58], [13.409, 6.24, 9.605], [0.788, 13.421, 4.699], [3.278, 9.973, 0.323], [9.197, 6.27, 9.624], [8.441, 5.513, 13.454], [11.387, 2.97, 8.615], [9.301, 0.853, 0.318], [6.058, 13.265, 1.906], [9.525, 14.026, 3.993], [10.988, 7.604, 6.837], [6.485, 5.422, 3.311], [2.218, 0.408, 0.02], [3.772, 2.182, 3.83], [1.703, 3.18, 7.258], [7.309, 9.911, 0.063], [1.514, 9.503, 3.547], [10.895, 0.044, 11.031], [1.336, 7.055, 6.211], [2.375, 4.612, 13.045], [13.066, 2.371, 4.896], [2.872, 12.802, 10.81], [5.914, 2.375, 0.272], [12.689, 12.811, 1.8], [7.356, 12.61, 11.275], [11.165, 9.577, 2.984], [4.433, 12.455, 5.936], [0.244, 1.999, 10.644], [12.738, 6.048, 3.596], [5.427, 10.626, 8.867]]}}, "structure_relaxed_by_dft": {"cubic_cell_side_angstrom": 14.2, "positions_angstrom": {"Ge": [[7.418, 3.233, 2.348], [13.898, 13.858, 13.827], [8.925, 7.871, 2.928], [12.867, 8.375, 4.657], [10.115, 10.182, 10.804], [9.036, 6.964, 5.299], [8.596, 10.754, 6.062], [8.268, 11.578, 1.897], [2.426, 8.459, 11.073], [7.001, 7.27, 6.764], [3.473, 6.245, 4.944], [11.032, 11.909, 12.383], [2.483, 1.083, 11.537], [4.972, 6.292, 1.279], [9.778, 3.997, 2.723], [7.851, 2.91, 6.152], [0.613, 4.182, 3.732], [2.568, 7.434, 13.404], [4.961, 8.147, 5.618], [3.858, 6.91, 9.506], [10.259, 12.693, 0.527], [4.476, 11.876, 3.364], [3.873, 8.843, 7.759], [12.698, 9.649, 0.413], [5.192, 8.772, 1.406], [2.916, 0.558, 5.962], [4.502, 2.547, 10.873], [7.914, 9.977, 3.818], [8.856, 1.988, 8.286], [11.849, 4.591, 6.064], [11.962, 10.689, 9.034], [14.177, 10.887, 5.31], [5.433, 11.699, 13.281], [3.74, 3.941, 5.801], [8.741, 7.738, 11.918], [9.457, 4.531, 5.14], [8.474, 0.736, 12.049], [5.488, 9.651, 3.681], [5.725, 3.614, 7.236], [4.435, 10.131, 11.391], [14.097, 5.21, 7.3]], "Sb": [[7.777, 2.947, 10.601], [12.486, 1.752, 12.802], [6.87, 1.311, 4.172], [1.499, 10.143, 7.539], [11.504, 1.943, 2.675], [2.0, 12.214, 2.358], [11.626, 13.819, 6.854], [10.553, 6.09, 1.167], [9.253, 13.527, 8.438], [11.298, 10.951, 6.416], [14.123, 9.025, 9.739], [10.337, 4.2, 11.076], [6.259, 5.65, 8.83], [1.726, 12.917, 8.246], [5.325, 4.851, 13.2], [13.21, 13.102, 9.201], [12.896, 5.106, 13.681], [7.876, 9.33, 8.237], [2.577, 4.446, 10.188], [7.575, 13.18, 6.148]], "Te": [[0.079, 7.371, 0.477], [5.623, 7.755, 11.531], [2.631, 6.1, 2.463], [13.724, 11.743, 12.286], [11.536, 8.376, 12.388], [13.991, 3.167, 1.311], [5.173, 1.359, 8.5], [13.598, 6.196, 9.695], [0.834, 13.52, 4.685], [3.148, 10.022, 0.338], [9.614, 6.508, 9.65], [8.599, 5.336, 13.397], [11.302, 2.999, 8.475], [9.409, 1.02, 0.307], [6.199, 13.266, 1.822], [9.496, 0.021, 4.084], [11.183, 7.693, 6.718], [6.445, 5.498, 3.356], [2.228, 0.427, 14.093], [3.64, 2.25, 3.842], [1.655, 3.192, 7.366], [7.242, 9.805, 0.016], [1.27, 9.687, 3.309], [10.882, 0.071, 11.05], [1.268, 7.123, 6.17], [2.44, 4.526, 13.046], [13.04, 2.359, 5.047], [2.698, 12.73, 10.877], [5.921, 2.457, 0.309], [12.642, 12.87, 1.772], [7.445, 12.603, 11.53], [11.132, 9.521, 2.888], [4.399, 12.492, 5.859], [0.124, 2.046, 10.652], [12.646, 5.906, 3.605], [5.444, 10.729, 8.853]]}}, "structure_as_vasp_had_left_it": {"cubic_cell_side_angstrom": 14.222, "positions_angstrom": {"Ge": [[7.458, 3.273, 2.365], [13.924, 13.796, 13.909], [8.988, 7.909, 3.018], [12.858, 8.447, 4.812], [10.092, 10.248, 10.722], [9.05, 6.969, 5.37], [8.611, 10.79, 6.068], [8.283, 11.549, 1.878], [2.326, 8.589, 11.076], [6.978, 7.268, 6.794], [3.452, 6.269, 4.957], [11.07, 11.856, 12.424], [2.516, 1.124, 11.628], [4.973, 6.285, 1.265], [9.826, 4.048, 2.712], [7.894, 2.899, 6.179], [0.607, 4.242, 3.727], [2.548, 7.52, 13.385], [4.954, 8.165, 5.628], [3.715, 6.999, 9.544], [10.275, 12.683, 0.537], [4.518, 11.891, 3.369], [3.895, 8.897, 7.776], [12.294, 9.543, 0.141], [5.208, 8.762, 1.412], [2.956, 0.573, 5.949], [4.441, 2.694, 10.917], [7.917, 10.006, 3.829], [8.919, 1.961, 8.306], [11.907, 4.611, 6.013], [11.98, 10.696, 8.989], [0.026, 10.921, 5.346], [5.469, 11.697, 13.276], [3.777, 3.969, 5.838], [8.714, 7.647, 11.786], [9.493, 4.541, 5.157], [8.532, 0.624, 12.047], [5.494, 9.653, 3.685], [5.779, 3.622, 7.28], [4.436, 10.158, 11.398], [14.115, 5.192, 7.305]], "Sb": [[7.84, 2.851, 10.653], [12.559, 1.707, 12.87], [6.915, 1.325, 4.178], [1.547, 10.251, 7.568], [11.556, 1.974, 2.623], [2.026, 12.193, 2.381], [11.696, 13.866, 6.878], [10.577, 6.195, 1.151], [9.329, 13.519, 8.464], [11.318, 11.007, 6.373], [14.107, 9.006, 9.671], [10.408, 4.114, 11.087], [6.192, 5.685, 8.908], [1.774, 13.014, 8.27], [5.334, 4.816, 13.197], [13.269, 13.094, 9.228], [12.952, 5.273, 13.693], [7.916, 9.336, 8.238], [2.449, 4.502, 10.222], [7.606, 13.23, 6.183]], "Te": [[0.024, 7.624, 0.464], [5.512, 7.72, 11.555], [2.622, 6.115, 2.451], [13.77, 11.652, 12.384], [11.516, 8.196, 12.031], [14.006, 3.267, 1.279], [5.168, 1.402, 8.583], [13.413, 6.184, 9.652], [0.869, 13.563, 4.694], [3.184, 10.056, 0.343], [9.402, 6.214, 9.507], [8.65, 5.348, 13.395], [11.376, 2.945, 8.482], [9.367, 0.971, 0.298], [6.241, 13.266, 1.82], [9.539, 0.059, 4.106], [11.17, 7.69, 6.84], [6.456, 5.537, 3.346], [2.228, 0.391, 14.171], [3.68, 2.3, 3.855], [1.678, 3.191, 7.393], [7.253, 9.767, 14.208], [1.377, 9.682, 3.41], [10.961, 0.017, 11.085], [1.314, 7.141, 6.288], [2.423, 4.588, 13.091], [13.063, 2.372, 4.999], [2.772, 12.817, 10.895], [5.95, 2.461, 0.344], [12.632, 12.801, 1.822], [7.562, 12.482, 11.55], [11.148, 9.579, 3.037], [4.45, 12.522, 5.868], [0.152, 2.042, 10.705], [12.673, 6.002, 3.631], [5.494, 10.759, 8.883]]}}, "notes_on_the_results": {"why_null": "Values of youngs_modulus_gpa, bulk_modulus_gpa and shear_modulus_gpa that aren't known to be sound are left out."}, "run_times": ["melt and quench on a learned NEP in LAMMPS, and an anneal on PET-MAD-S 1.6, 6 runs (97 to 103 atoms): 875 to 1,400 s each on 4 vCPUs (AMD EPYC).", "r²SCAN+rVV10 relaxation in our DFT code, 6 runs (97 to 103 atoms): 56 to 183 s each on 8 vCPUs (AMD EPYC).", "r²SCAN optical spectrum and HSE06 levels in our DFT code, 6 runs (97 to 103 atoms): 99 to 287 s each on 16 vCPUs (AMD EPYC, Intel Xeon)."]}